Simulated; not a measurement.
{"formula": "Li3AlSb2", "space_group": "Ibam", "property": "relaxed structure and formation energy", "method": {"name": "r²SCAN", "program": "dft", "known_error": "On compounds other than oxides and halides in our tests, it missed measured formation enthalpies by 0.06 eV per atom and volumes by 1.6% on average. Its competing phases and elements may have used any of our builds. Put on one zero, their energies agreed within 0.13 meV per atom in nine of ten, but about one magnetic run in fifty ended in another state."}, "notes": ["A learned potential took the relaxation's first steps, and DFT finished it. No distortion of lower symmetry was looked for, except any that an order of spins or orbitals brings, so the crystal may be unstable against one.", "The values with spin–orbit coupling rest on a further run, with no atom moved. All the others leave it out.", "The hull is built from a list of measured and predicted phases of these elements, in the same method. Most of those were relaxed by a learned potential and then loosely by DFT, which in a few left the potential's cell as it was.", "A label such as Li1 counts that element's sites, in the structure's order.", "The formation energy is relative to bcc Li, fcc Al and rhombohedral Sb.", "With spin–orbit coupling a gap in r²SCAN is usually too narrow, so it needn't be nearer the real one than the gap without."], "caution": "Some of these results are doubtful; see the notes after them.", "values": {"formation_energy_eV_per_atom": -0.566, "energy_above_hull_meV_per_atom": 36, "cohesive_energy_eV_per_atom": 2.8, "band_gap_eV": 0.4, "gap_is_direct": false, "least_direct_gap_eV": 0.84, "density_g_per_cm3": 3.67, "volume_Å3_per_atom": 21.99, "magnetic_order": "none", "formation_energy_with_spin_orbit_eV_per_atom": -0.565, "band_gap_with_spin_orbit_eV": 0.27, "least_direct_gap_with_spin_orbit_eV": 0.78, "dimensions_of_bonding": 3, "is_polar": false, "nearest_neighbours_Å": {"Al–Sb": 2.71, "Li–Sb": 2.8}, "neighbours": {"Li1": "4 Sb at 2.80 Å, 2 Al at 2.94 Å and 6 Li (2 at 3.23 and 4 at 3.25 Å)", "Li2": "5 Sb at 2.84 to 3.33 Å, 2 Li at 3.25 Å and 2 Al at 3.30 Å", "Al": "4 Sb at 2.71 Å, 6 Li (2 at 2.94 and 4 at 3.30 Å) and 2 Al at 3.23 Å", "Sb": "2 Al at 2.71 Å and 7 Li at 2.80 to 3.33 Å"}, "lowest_mixture_of_other_formulas": [{"formula": "Li3Sb", "space_group": "P6_3/mmc", "share_of_atoms": 0.667, "formation_energy_eV_per_atom": -0.742, "structure_is_from": "the Materials Project"}, {"formula": "AlSb", "space_group": "F-43m", "share_of_atoms": 0.333, "formation_energy_eV_per_atom": -0.27, "structure_is_from": "the Materials Project"}], "energy_above_that_mixture_meV_per_atom": 19}, "structure": {"cell": {"a": 5.871, "b": 13.9, "c": 6.467}, "sites": [["Li", "4a", 0, 0, 0.25], ["Li", "8j", 0.2392, 0.1755, 0], ["Al", "4b", 0.5, 0, 0.25], ["Sb", "8j", 0.2355, 0.3794, 0]], "relaxed_in": "r²SCAN", "before_relaxation": {"source": "a calculated one, made by putting other elements into a structure from the Materials Project or the Crystallography Open Database and relaxing it with the learned potential PET-OMat", "space_group": "Ibam", "cell": {"a": 5.831, "b": 13.87, "c": 6.54}, "sites": [["Li", "4a", 0, 0, 0.25], ["Li", "8j", 0.2398, 0.1734, 0], ["Al", "4b", 0.5, 0, 0.25], ["Sb", "8j", 0.2371, 0.3776, 0]]}}, "notes_on_the_results": {"notes": ["With a gap as narrow as this crystal's, r²SCAN can put the wrong valley lowest, as it does in Ge.", "The crystal lies 36 meV per atom above another structure of this formula, one from our own calculations in space group I-42d. That structure has a formation energy of −0.602 eV per atom and 22.4 Å³ per atom, and is listed with 12 atoms in its primitive cell. On its own mesh of k-points, that structure's gap is 1.4 eV in r²SCAN.", "The relaxed crystal is itself among the listed phases, one from OQMD.", "No moments survive from a start with parallel spins.", "The band gap is indirect, from Γ to the zone-boundary point k = (0, 1, 0). The least direct gap lies at the zone-boundary point k = (0, 1, 0). Here k is in the reciprocal axes of the conventional cell.", "In r²SCAN, a gap as narrow as this crystal's is often half the real one, or less."]}, "run_times": {"relaxation_and_ground_state": ["The learned potential PET-MAD, first guess at the structure, which DFT may not use (12 atoms): 13 s on 4 vCPUs (Intel Xeon).", "r²SCAN single point, 3 runs (12 atoms): from 6 s (48 k-points) to 17 s (32 k-points, spin-polarised) on 4 vCPUs (Intel Xeon), summing to 35 s.", "r²SCAN relaxation (12 atoms, 75 k-points, 6 steps): 19 s on 4 vCPUs (Intel Xeon 6975P-C).", "r²SCAN single point with band energies, 2 runs (12 atoms, 96 k-points): 7 s (bands at 19 k-points) and 38 s (bands at 96 k-points) on 4 vCPUs.", "r²SCAN+SOC single point with band energies (12 atoms, 48 k-points, bands at 11 k-points): 30 s on 4 vCPUs (Intel Xeon Platinum 8488C).", "r²SCAN+SOC single point with band energies (12 atoms, 48 k-points, with a search for the band edges over many further k-points): 8 s on 16 vCPUs (AMD EPYC).", "Together these used 12 vCPU-minutes."]}}